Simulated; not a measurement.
{"material": "amorphous La₇₉Mg₂₁ oxide", "family": "amorphous high-κ oxides", "design": {"base": "La", "second": "Mg", "second_percent": 21, "third": null, "third_percent": 0, "fourth": null, "fourth_percent": 0, "nitrogen": 0}, "nominal_atomic_percent": {"La": 32.99, "Mg": 8.77, "O": 58.25}, "method": "One cell of this glass, which learned potentials quenched from the melt and DFT then relaxed. One cell's values scatter about the glass's. Springs kept the hot anions from pairing. So fast a quench leaves more disorder than a real glass has, and the composition may really crystallise or unmix. VASP then calculated the cells in r²SCAN+rVV10 at one k-point, without spin. A cell counts as relaxed if no force is over 0.15 eV/Å. A learned potential proposes how the ions follow a strain or a field, and directions in which it slides are pinned. That can leave one cell's modulus a fifth too high. The moduli are Voigt's averages, an upper bound. Neighbours are counted within 1.32 times the cation's usual distance to its three nearest anions, and their means are over the cations. The mean bond length averages each kind of bond's median. The formation energy is from the elements' crystals and molecules, whose runs had their own cutoff and k-meshes, with no correction. The electrons' responses are plain r²SCAN's. The spectrum is of independent electrons on a finer mesh, with the empty bands raised by HSE06's shift. Tauc's line is fitted where α is 30,000 to 200,000 per cm, and no gap is given where it ends well below the cells' lowest transitions. The index is at 633 nm, from ε∞ in a finite field, with that spectrum's dispersion.", "check_against_measurements": {"summary": "Against measurements on dense films and bulk glasses of oxides and oxynitrides, this method's mean error, and its root-mean-square error in a change, were: density 1% low and 5% (45 cases); Young's modulus 18% low and 21% (29 cases); index 1% high and 3% (34 cases); dielectric constant κ 3% low and 37% (76 cases); Tauc gap 13% low and 23% (31 cases, and 1 with no value). Over amorphous materials of all sorts, they were 1% high and 2% for 50 bond lengths, and 1% high and 13% for 53 coordination numbers. No formation energy or thermal conductivity was compared.", "properties": {"density": {"bar": "met", "least_change_taken_as_resolved": "12%"}, "Young's modulus": {"bar": "missed, with an error in a change of 21% (23% among films), against a bar of 11% and 64% for predicting no change", "least_change_taken_as_resolved": "26%"}, "refractive index": {"bar": "missed, with an error in a change of 4.1% among films, against a bar of 3.5% and 19% for predicting no change", "least_change_taken_as_resolved": "7%"}, "dielectric constant κ": {"bar": "missed, with an error in a change of 37% (45% among films), against a bar of 15% and 90% for predicting no change", "least_change_taken_as_resolved": "57%"}, "Tauc gap": {"bar": "missed, with an error in a change of 23%, against a bar of 9% and 39% for predicting no change", "least_change_taken_as_resolved": "26%"}, "mean bond length": {"bar": "missed, with an error in a change of 2.7% among films, against a bar of 2% and 22% for predicting no change", "least_change_taken_as_resolved": "4%"}, "mean coordination number": {"bar": "missed, with an error in a change of 13% (15% among films), against a bar of 10% and 69% for predicting no change", "least_change_taken_as_resolved": "17%"}}}, "known_limit": "In the comparison with measurements, five of nine films with much La or Zr had a calculated κ of 1.6 to 1.8 times the measured one, though two of LaLuO₃ had a third too little. So a rise in κ that comes from adding either may not be real.", "atoms_in_the_cell": {"La": 34, "Mg": 9, "O": 60}, "density_g_per_cm3": 5.763, "youngs_modulus_gpa": 74.439, "mean_coordination": 5.86, "mean_bond_length_angstrom": 2.38, "formation_energy_ev_per_atom": -3.469, "static_dielectric_constant": 23.863, "refractive_index": 2.036, "tauc_gap_ev": 4.744, "bulk_modulus_gpa": 71.428, "shear_modulus_gpa": 28.062, "electronic_dielectric_constant": 4.009, "hse06_gap_between_levels_at_gamma_ev": 4.453, "failures": [], "structure_from_the_learned_potential": {"cubic_cell_side_angstrom": 11.948, "positions_angstrom": {"La": [[4.05, 5.396, 1.772], [8.101, 3.8, 6.252], [0.441, 1.895, 5.856], [8.996, 0.611, 8.783], [1.147, 7.721, 10.152], [10.476, 8.112, 7.737], [11.572, 11.386, 0.208], [6.167, 10.17, 7.944], [3.056, 4.758, 8.568], [5.624, 8.94, 2.148], [3.662, 0.916, 8.68], [1.805, 8.642, 1.546], [4.728, 7.575, 10.802], [8.419, 9.197, 10.659], [0.429, 8.834, 5.117], [0.772, 4.891, 11.865], [9.232, 9.744, 2.335], [6.026, 3.22, 10.072], [11.184, 6.251, 2.79], [5.977, 6.325, 7.684], [11.37, 4.812, 7.545], [2.973, 11.391, 5.144], [6.971, 0.241, 0.092], [0.298, 11.254, 8.291], [9.579, 2.839, 0.123], [7.978, 7.721, 5.0], [2.07, 5.593, 5.042], [0.396, 2.259, 9.857], [3.147, 11.385, 11.61], [7.751, 5.743, 1.402], [8.809, 5.501, 9.857], [1.54, 2.249, 2.294], [6.668, 11.764, 4.611], [4.326, 2.731, 5.643]], "Mg": [[5.306, 5.479, 4.465], [9.628, 10.823, 5.982], [2.845, 8.932, 7.82], [10.609, 3.28, 3.764], [4.49, 8.55, 5.033], [9.083, 1.09, 2.784], [11.315, 11.582, 3.829], [6.97, 2.888, 3.089], [10.378, 7.335, 11.922]], "O": [[9.256, 6.085, 7.462], [6.654, 8.149, 9.217], [1.482, 3.951, 6.678], [5.986, 8.381, 6.333], [0.303, 4.337, 3.427], [4.652, 7.177, 3.641], [2.743, 6.789, 0.033], [11.426, 1.528, 3.524], [10.795, 0.28, 10.192], [4.99, 0.95, 10.917], [4.005, 9.426, 0.58], [9.993, 10.389, 8.042], [9.328, 11.558, 4.057], [4.79, 0.327, 6.132], [10.208, 9.347, 0.226], [2.484, 1.592, 4.434], [3.19, 7.368, 8.937], [10.302, 5.254, 0.797], [11.181, 1.623, 7.813], [10.368, 3.599, 5.687], [7.331, 9.502, 3.725], [0.096, 6.706, 6.282], [7.028, 0.994, 2.496], [9.047, 7.278, 2.899], [8.435, 7.097, 11.583], [10.635, 7.34, 9.934], [4.637, 10.26, 3.944], [4.707, 2.879, 7.931], [6.12, 4.597, 2.709], [5.092, 5.404, 9.778], [7.339, 4.219, 8.382], [2.581, 2.851, 9.694], [3.638, 4.368, 3.913], [3.977, 10.342, 8.672], [11.775, 9.897, 2.925], [0.946, 5.304, 9.525], [1.657, 0.213, 10.025], [9.512, 0.346, 1.055], [1.27, 9.657, 11.493], [7.397, 11.076, 9.772], [6.582, 2.496, 4.98], [2.756, 9.005, 5.86], [7.624, 4.267, 11.557], [0.824, 8.98, 8.122], [9.914, 8.883, 5.532], [1.986, 0.565, 7.109], [4.21, 5.451, 6.346], [1.755, 0.078, 1.348], [11.811, 11.203, 5.685], [6.979, 5.62, 5.509], [10.396, 3.845, 9.913], [5.704, 6.88, 0.866], [7.982, 1.752, 10.591], [11.939, 2.565, 0.252], [2.485, 3.928, 1.019], [0.187, 7.135, 0.8], [8.955, 3.108, 2.734], [7.853, 11.549, 6.661], [1.25, 7.301, 3.507], [7.343, 9.921, 0.712]]}}, "structure_relaxed_by_dft": {"cubic_cell_side_angstrom": 11.936, "positions_angstrom": {"La": [[4.036, 5.41, 1.761], [8.083, 3.76, 6.23], [0.43, 1.908, 5.853], [8.966, 0.638, 8.766], [1.141, 7.724, 10.135], [10.452, 8.106, 7.716], [11.579, 11.4, 0.212], [6.137, 10.185, 7.941], [3.06, 4.786, 8.57], [5.614, 8.933, 2.155], [3.65, 0.937, 8.695], [1.79, 8.638, 1.534], [4.737, 7.579, 10.78], [8.434, 9.191, 10.633], [0.439, 8.825, 5.105], [0.772, 4.862, 11.806], [9.227, 9.745, 2.336], [6.036, 3.226, 10.086], [11.206, 6.229, 2.773], [6.026, 6.33, 7.664], [11.349, 4.849, 7.512], [2.971, 11.373, 5.198], [6.97, 0.219, 0.093], [0.285, 11.233, 8.297], [9.589, 2.822, 0.142], [8.0, 7.697, 5.01], [2.088, 5.6, 5.032], [0.38, 2.251, 9.809], [3.148, 11.385, 11.613], [7.739, 5.735, 1.406], [8.812, 5.494, 9.855], [1.551, 2.25, 2.307], [6.652, 11.729, 4.615], [4.311, 2.728, 5.658]], "Mg": [[5.304, 5.456, 4.445], [9.608, 10.818, 5.992], [2.843, 8.911, 7.809], [10.591, 3.273, 3.751], [4.49, 8.535, 5.038], [9.058, 1.076, 2.794], [11.308, 11.571, 3.839], [6.94, 2.864, 3.069], [10.367, 7.325, 11.92]], "O": [[9.153, 6.154, 7.426], [6.666, 8.148, 9.188], [1.46, 3.97, 6.695], [5.988, 8.383, 6.331], [0.305, 4.317, 3.436], [4.659, 7.167, 3.644], [2.75, 6.771, 11.929], [11.42, 1.526, 3.511], [10.753, 0.276, 10.182], [4.974, 0.962, 10.928], [4.004, 9.421, 0.57], [9.972, 10.375, 8.031], [9.324, 11.558, 4.084], [4.788, 0.295, 6.199], [10.217, 9.334, 0.245], [2.483, 1.577, 4.448], [3.199, 7.362, 8.927], [10.294, 5.236, 0.787], [11.108, 1.582, 7.77], [10.346, 3.613, 5.672], [7.323, 9.483, 3.73], [0.054, 6.692, 6.212], [7.007, 0.963, 2.489], [9.063, 7.252, 2.905], [8.42, 7.085, 11.568], [10.613, 7.346, 9.915], [4.621, 10.258, 3.96], [4.701, 2.886, 7.943], [6.095, 4.56, 2.664], [5.137, 5.414, 9.75], [7.387, 4.129, 8.374], [2.552, 2.896, 9.72], [3.631, 4.342, 3.912], [3.943, 10.339, 8.665], [11.788, 9.9, 2.915], [0.923, 5.355, 9.454], [1.64, 0.222, 10.044], [9.499, 0.317, 1.079], [1.266, 9.658, 11.464], [7.377, 11.065, 9.762], [6.543, 2.473, 4.96], [2.753, 8.97, 5.854], [7.633, 4.26, 11.555], [0.814, 8.972, 8.074], [9.922, 8.896, 5.507], [1.966, 0.626, 7.15], [4.22, 5.446, 6.348], [1.764, 0.086, 1.365], [11.862, 11.194, 5.678], [6.985, 5.595, 5.454], [10.41, 3.839, 9.925], [5.695, 6.883, 0.87], [7.969, 1.746, 10.607], [11.931, 2.519, 0.25], [2.462, 3.94, 1.023], [0.205, 7.11, 0.763], [8.927, 3.092, 2.733], [7.826, 11.53, 6.662], [1.298, 7.28, 3.482], [7.335, 9.897, 0.71]]}}, "run_times": ["melt and quench on the learned potential PET-MAD-S 1.6 (with VASP's single points, to correct its pressure), 6 runs (98 to 103 atoms): 6,915 to 7,200 s each on 4 vCPUs (AMD EPYC).", "r²SCAN+rVV10 relaxation in VASP, 6 runs (98 to 103 atoms): 370 to 1,354 s each on 16 vCPUs (AMD EPYC, Intel Xeon).", "r²SCAN response to a field in VASP, 4 runs (103 atoms): 2,023 to 2,888 s each on 16 vCPUs (AMD EPYC, Intel Xeon).", "r²SCAN+rVV10 force constants in VASP, 4 runs (103 atoms): 556 to 1,017 s each on 16 vCPUs (AMD EPYC).", "r²SCAN+rVV10 elastic constants in VASP, 6 runs (98 to 103 atoms): 1,628 to 2,306 s each on 16 vCPUs (AMD EPYC, Intel Xeon).", "HSE06 levels in VASP, 4 runs (103 atoms): 310 to 603 s each on 16 vCPUs (AMD EPYC, Intel Xeon).", "r²SCAN optical spectrum in VASP, 4 runs (103 atoms): 1,118 to 1,890 s each on 16 vCPUs (AMD EPYC, Intel Xeon)."]}